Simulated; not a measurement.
{"formula": "ScZr2Cu3", "space_group": "P4/mmm", "property": "a calculation that gave no result", "of": {"calculation": "magnetocrystalline anisotropy", "settings": {"functional": "r2SCAN", "self-consistent": false}}, "method": {"name": "magnetocrystalline anisotropy, for the crystal as relaxed in r²SCAN", "program": "dft"}, "notes": ["The remaining notes are on the crystal's structure and ground state.", "r²SCAN can give a metal moments that are too large, or that the real one lacks, and can choose the wrong order."], "caution": "The crystal's structure or ground state is in some doubt; see the notes after the results.", "structure": {"cell": {"a": 3.254, "c": 9.753}, "sites": [["Sc", "1a", 0, 0, 0], ["Zr", "2g", 0, 0, 0.333], ["Cu", "1d", 0.5, 0.5, 0.5], ["Cu", "2h", 0.5, 0.5, 0.1648]], "relaxed_in": "r²SCAN", "starting_structure": "a calculated one from the Alexandria database"}, "ground_state": {"method": "r²SCAN", "program": "dft", "energy_above_hull_meV_per_atom": 37, "magnetic_order": "antiferromagnetic", "kind_of_order_is_decided_in_this_method": false}, "notes_on_the_results": {"notes": ["The anisotropy is not settled, since the spins' response to spin–orbit coupling could not be solved.", "The remaining notes are on the crystal's structure and ground state.", "The magnetic order is undecided, since the lowest states are too close to rank with confidence."]}, "run_times": {"this_calculation": ["r²SCAN single point with force-theorem magnetic anisotropy, stopped by an error (12 atoms, 196 k-points, spin-polarised): 48 s on 16 vCPUs (Intel Xeon)."]}}